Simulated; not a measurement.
{"formula": "Rb3TlTe2O8", "space_group": "P-3m1", "property": "electric field gradients and quadrupole couplings", "method": {"name": "r²SCAN", "program": "dft", "known_error": "In our tests on 74 crystals, 83 quadrupole couplings of various elements lay typically 10% from the measured ones, and within 25% four times in five, though small ones can be far off."}, "notes": ["The gradients are for atoms at rest. Vzz is the tensor's principal value of largest size. A coupling is the size of eQVzz/h, for the isotope's tabulated quadrupole moment Q (Stone, IAEA, INDC(NDS)-0833, 2021). A site's number counts its element's sites in the structure's order.", "Spin–orbit coupling is left out, which can move the gradients at and beside Tl and Te. In our tests it moved some heavy elements' by next to nothing, and Bi's in Bi₂Se₃ by over half.", "We haven't compared a gradient at Tl with measurement, so the known error doesn't cover it.", "The remaining notes are on the crystal's structure and ground state.", "The gap in r²SCAN is typically 20 to 30% too narrow, by our tests."], "values": {"sites": {"Rb1": {"Vzz_1e21_V_per_m2": -4.67, "asymmetry": 0.0, "Vzz_axis": "along c", "isotope": "87Rb", "quadrupole_coupling_size_MHz": 15.1, "highest_NQR_line_MHz": 7.54}, "Rb2": {"Vzz_1e21_V_per_m2": -1.53, "asymmetry": 0.0, "Vzz_axis": "along c (towards a neighbouring O)", "isotope": "87Rb", "quadrupole_coupling_size_MHz": 4.95, "highest_NQR_line_MHz": 2.47}, "Tl": {"Vzz_1e21_V_per_m2": -4.76, "asymmetry": 0.0}, "Te": {"Vzz_1e21_V_per_m2": -3.72, "asymmetry": 0.0}, "O1": {"Vzz_1e21_V_per_m2": 15.1, "asymmetry": 0.0, "isotope": "17O", "quadrupole_coupling_size_MHz": 9.34, "highest_NQR_line_MHz": 2.8}, "O2": {"Vzz_1e21_V_per_m2": 14.5, "asymmetry": 0.01, "isotope": "17O", "quadrupole_coupling_size_MHz": 8.99, "highest_NQR_line_MHz": 2.7}}}, "structure": {"cell": {"a": 6.411, "c": 8.219}, "sites": [["Rb", "1a", 0, 0, 0], ["Rb", "2d", "1/3", "2/3", 0.3444], ["Tl", "1b", 0, 0, 0.5], ["Te", "2d", "1/3", "2/3", 0.8015], ["O", "2d", "1/3", "2/3", 0.0219], ["O", "6i", 0.1806, 0.8194, 0.7176]], "relaxed_in": "r²SCAN", "starting_structure": "a calculated one from the Alexandria database"}, "ground_state": {"method": "r²SCAN", "program": "dft", "energy_above_hull_meV_per_atom": 36, "magnetic_order": "none"}, "run_times": {"this_property": ["r²SCAN single point with electric field gradients (14 atoms, 144 k-points): 11 s on 4 vCPUs (Intel Xeon)."]}}